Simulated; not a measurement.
{"material": "Pm-3m ScRh₃(100) on Fm-3m TaC(100)", "family": "joints between two conductors", "design": {"substrate": "TaC", "film": "ScRh3", "fit": 1}, "method": "One abrupt interface between two stoichiometric slabs in vacuum, at 0 K, with the film strained to the substrate. Each crystal was relaxed beforehand in r²SCAN+rVV10 in VASP. The learned potential PET-MAD ranked its faces and endings, and with D3 chose the arrangement, and but for a ferromagnet set the film's thinning and inner displacements and each slab's far face, which DFT holds as they are. r²SCAN+rVV10 in our DFT code (PAW, 480 eV, dipole correction) relaxed up to 6 Å on each side of the interface, and the same atoms of each slab alone, for up to three pairs of endings. The values are those of the pair with the highest work of separation less what its two cuts cost in the potential.", "check_against_measurements": {"summary": "The works were compared with published values for 30 pairs. The 6 pairs of solid elements, whose values rest on estimated surface energies, were 0.27 J/m² off (root mean square), but the 24 of a metal on a carbide, nitride or boride, mostly measured as liquid drops and then raised by 28% (the median by which the solid metals' calculated surface energies exceed their liquids' measured surface tensions), were 1.3 J/m² too high on average, and their differences hardly beat predicting none (1.15 against 1.26 J/m²). The work functions of 41 faces, nearly all of elements, were 0.31 eV off, and 0.11 eV too low on average. Works between other compounds, and the distance, are unchecked. About a fifth of the library was added after this comparison: most of its magnets, ordered alloys and semimetals, every crystal of over 24 atoms, and those with Pr, Nd or a noble gas.", "properties": {"work of separation": {"bar": "missed, with an error in a change of 1.18 J/m², against a bar of 0.45 and 1.44 for predicting no change", "least_change_taken_as_resolved": "1.45 J/m²"}, "contact potential": {"bar": "missed, with an error in a change of 0.41 eV, against a bar of 0.30 and 0.82 for predicting no change", "least_change_taken_as_resolved": "0.45 eV"}}}, "warnings": ["Nothing tests whether the two crystals would react, or whether this interface could be grown. Other faces, endings or oxygen contents can give very different values."], "caution": "Some of these results are doubtful; see the notes after them.", "substrate": {"formula": "TaC", "space_group": "Fm-3m", "lattice_lengths_A": [4.455, 4.455, 4.455], "face": "(100)", "cells_in_the_ending": 1, "outer_planes_before_relaxing": "TaC, TaC at 2.2 Å", "bare_work_function_eV": 3.53}, "film": {"formula": "ScRh3", "space_group": "Pm-3m", "lattice_lengths_A": [3.891, 3.891, 3.891], "face": "(100)", "cells_in_the_ending": 1, "outer_planes_before_relaxing": "Rh₂, ScRh at 1.9 Å", "bare_work_function_eV": 4.95}, "fit": "5 cells of ScRh₃(100) on 8 of TaC(100), with [02-1] along [001], in 79.4 Å² and 156 atoms; the film is strained by +2.4% and +2.4% in the plane and −2.7% along its normal", "values": {"work_of_separation_J_per_m2": 3.9, "shortest_distance_across_A": 2.07, "contact_potential_eV": 1.41}, "standard_errors": {}, "definitions": {"work_of_separation_J_per_m2": "The energy to part the interface into two relaxed slabs, with the film still strained.", "shortest_distance_across_A": "The shortest distance between an atom of the substrate and one of the film.", "contact_potential_eV": "The film's work function less the substrate's, on the bare faces that join."}, "search": ["the learned potential PET-MAD, with D3's dispersion, relaxed 32 placings of 2 pairs of endings, and has a work of separation of 3.88 J/m² for this one", "TaC ends, before relaxing and in one cell of its face, in TaC, TaC at 2.2 Å", "ScRh₃ ends, before relaxing and in one cell of its face, in Rh₂, ScRh at 1.9 Å"], "other_endings": ["in the same DFT with ScRh₃ ending in ScRh, Rh₂ at 1.9 Å, which ranks 0.73 J/m² behind: contact potential +0.90 eV and work of separation 3.18 J/m²"], "bonding": "shortest distance across 2.07 Å (Rh–C, the film's atom first); contacts within 1.17 times their covalent radii and 0.7 Å of both atoms' shortest: Rh–C 10.1 per nm² at 2.07–2.13 Å, Rh–Ta 12.6 per nm² at 2.63–2.70 Å", "structure": {"cell_A": [[6.301, 6.301, 0.0], [-6.301, 6.301, 0.0], [0.0, 0.0, 35.84]], "symbols": "Ta C Ta C Ta C Ta C Ta C Ta C Ta C Ta C Ta C Ta C Ta C Ta C Ta C Ta C Ta C Ta C Ta C Ta C Ta C Ta C Ta C Ta C Ta C Ta C Ta C Ta C Ta C Ta C Ta C Ta C Ta C Ta C Ta C Ta C Ta C Ta C Ta C Ta C Ta C Ta C Ta C Ta C Ta C Ta C Ta C Ta C Ta C Ta C Sc Rh Rh Rh Sc Rh Rh Rh Sc Rh Rh Rh Sc Rh Rh Rh Sc Rh Rh Rh Sc Rh Rh Rh Sc Rh Rh Rh Sc Rh Rh Rh Sc Rh Rh Rh Sc Rh Rh Rh Sc Rh Rh Rh Sc Rh Rh Rh Sc Rh Rh Rh Sc Rh Rh Rh Sc Rh Rh Rh", "substrate_atoms": 96, "positions_from_the_learned_potential_A": [[-1.57, 4.73, 6.78], [-3.15, 6.3, 6.56], [-3.15, 3.15, 8.92], [-1.57, 4.73, 8.84], [-1.58, 4.73, 11.09], [-0.0, 3.15, 11.09], [-3.15, 3.15, 13.3], [-1.58, 4.73, 13.32], [-1.57, 4.71, 15.52], [3.15, 9.45, 15.53], [-3.14, 3.14, 17.66], [-1.59, 4.72, 17.78], [-1.57, 7.88, 6.78], [-3.15, 9.45, 6.56], [-3.15, 6.3, 8.92], [-1.57, 7.88, 8.84], [-1.58, 7.88, 11.09], [-0.0, 6.3, 11.09], [-3.15, 6.3, 13.3], [-1.57, 7.87, 13.32], [-1.56, 7.89, 15.53], [-3.15, 6.3, 15.53], [-3.15, 6.3, 17.69], [-1.57, 7.85, 17.81], [-4.72, 7.88, 6.78], [0.0, 3.15, 6.56], [-6.3, 6.3, 8.92], [-4.72, 7.88, 8.84], [1.58, 1.58, 11.09], [-3.15, 6.3, 11.09], [-6.3, 6.3, 13.3], [1.57, 1.58, 13.32], [1.58, 1.58, 15.52], [0.0, 12.6, 15.53], [-6.29, 6.31, 17.66], [-4.71, 7.88, 17.78], [1.58, 4.73, 6.78], [0.0, 6.3, 6.56], [0.0, 3.15, 8.92], [1.58, 4.73, 8.84], [1.58, 4.73, 11.09], [3.15, 3.15, 11.09], [-0.0, 3.15, 13.31], [1.57, 4.72, 13.32], [1.56, 4.72, 15.52], [0.0, 3.15, 15.58], [0.01, 3.15, 17.78], [1.57, 4.74, 17.78], [1.58, 7.88, 6.78], [0.0, 9.45, 6.56], [0.0, 6.3, 8.92], [1.58, 7.88, 8.84], [1.58, 7.88, 11.09], [3.15, 6.3, 11.09], [0.0, 6.3, 13.3], [1.57, 7.88, 13.32], [1.56, 7.89, 15.53], [-0.0, 6.3, 15.53], [-0.0, 6.29, 17.66], [1.6, 7.87, 17.8], [-4.72, 4.73, 6.78], [-6.3, 6.3, 6.56], [0.0, 9.45, 8.92], [-4.72, 4.73, 8.84], [1.58, 11.03, 11.09], [3.15, 9.45, 11.09], [-0.0, 9.45, 13.32], [1.57, 11.02, 13.32], [1.56, 11.01, 15.53], [0.0, 9.45, 15.61], [0.0, 9.45, 17.85], [-4.72, 4.74, 17.8], [-1.57, 11.03, 6.78], [3.15, 6.3, 6.56], [-3.15, 9.45, 8.92], [-1.57, 11.03, 8.84], [4.73, 4.73, 11.09], [-0.0, 9.45, 11.09], [-3.14, 9.45, 13.3], [4.72, 4.73, 13.32], [-1.56, 11.0, 15.53], [-3.15, 9.45, 15.53], [3.14, 3.15, 17.66], [4.71, 4.72, 17.8], [-1.57, 1.58, 6.78], [-3.15, 3.15, 6.56], [3.15, 6.3, 8.92], [-1.57, 1.58, 8.84], [4.73, 7.88, 11.09], [6.3, 6.3, 11.09], [3.15, 6.3, 13.3], [4.72, 7.87, 13.32], [-1.56, 1.57, 15.52], [3.15, 6.3, 15.53], [3.15, 6.3, 17.69], [4.73, 7.85, 17.78], [0.01, 9.45, 29.28], [1.28, 6.93, 29.24], [1.91, 8.82, 27.44], [-0.61, 7.56, 27.44], [0.01, 9.46, 25.53], [1.28, 6.93, 25.56], [1.89, 8.82, 23.66], [-0.62, 7.58, 23.66], [0.02, 9.46, 21.77], [1.22, 6.94, 21.76], [1.85, 8.74, 19.8], [-0.7, 7.62, 19.8], [3.8, 8.19, 29.28], [5.06, 5.67, 29.24], [-0.62, 1.26, 27.44], [3.17, 6.3, 27.44], [3.79, 8.2, 25.53], [5.06, 5.67, 25.56], [-0.62, 1.27, 23.67], [3.16, 6.3, 23.63], [3.81, 8.28, 21.82], [5.11, 5.67, 21.76], [-0.81, 1.34, 19.77], [3.17, 6.3, 20.18], [-1.25, 5.67, 29.28], [0.02, 3.15, 29.24], [0.64, 5.04, 27.44], [-1.87, 3.78, 27.44], [-1.25, 5.68, 25.53], [0.02, 3.15, 25.56], [0.65, 5.04, 23.67], [-1.87, 3.79, 23.67], [-1.16, 5.66, 21.82], [0.02, 3.15, 21.71], [0.84, 4.96, 19.77], [-1.8, 3.97, 19.77], [2.54, 4.41, 29.28], [-2.5, 8.19, 29.24], [-1.88, 10.08, 27.44], [1.91, 2.52, 27.44], [2.53, 4.42, 25.53], [-2.5, 8.19, 25.56], [-1.86, 10.09, 23.66], [1.9, 2.52, 23.67], [2.52, 4.33, 21.82], [-2.5, 8.25, 21.76], [-1.82, 10.17, 19.8], [1.82, 2.33, 19.77], [-5.03, 6.93, 29.28], [-3.76, 4.41, 29.24], [-3.14, 6.3, 27.44], [0.65, 11.34, 27.44], [-5.03, 6.94, 25.53], [-3.76, 4.41, 25.56], [-3.14, 6.3, 23.63], [0.65, 11.33, 23.66], [-5.11, 6.95, 21.82], [-3.77, 4.36, 21.76], [-3.13, 6.3, 20.18], [0.73, 11.29, 19.8]], "relaxed_positions_A": [[-1.57, 4.73, 6.78], [-3.15, 6.3, 6.56], [-3.15, 3.15, 8.92], [-1.57, 4.73, 8.84], [-1.58, 4.73, 11.09], [0.0, 3.15, 11.09], [-3.13, 3.14, 13.37], [-1.57, 4.73, 13.33], [-1.59, 4.71, 15.57], [3.15, 9.44, 15.61], [-3.16, 3.11, 17.79], [-1.59, 4.72, 17.84], [-1.57, 7.88, 6.78], [-3.15, 9.45, 6.56], [-3.15, 6.3, 8.92], [-1.57, 7.88, 8.84], [-1.58, 7.88, 11.09], [0.0, 6.3, 11.09], [-3.14, 6.31, 13.37], [-1.57, 7.88, 13.32], [-1.58, 7.87, 15.56], [-3.15, 6.3, 15.6], [-3.15, 6.3, 17.76], [-1.58, 7.87, 17.74], [-4.72, 7.88, 6.78], [0.0, 3.15, 6.56], [-6.3, 6.3, 8.92], [-4.72, 7.88, 8.84], [1.58, 1.58, 11.09], [-3.15, 6.3, 11.09], [-6.31, 6.31, 13.37], [1.57, 1.58, 13.33], [1.59, 1.59, 15.57], [0.01, 12.6, 15.61], [-6.26, 6.29, 17.79], [-4.71, 7.88, 17.84], [1.58, 4.73, 6.78], [0.0, 6.3, 6.56], [0.0, 3.15, 8.92], [1.58, 4.73, 8.84], [1.58, 4.73, 11.09], [3.15, 3.15, 11.09], [-0.0, 3.14, 13.36], [1.58, 4.72, 13.33], [1.56, 4.74, 15.57], [0.0, 3.15, 15.62], [0.0, 3.15, 17.81], [1.58, 4.74, 17.84], [1.58, 7.88, 6.78], [0.0, 9.45, 6.56], [0.0, 6.3, 8.92], [1.58, 7.88, 8.84], [1.58, 7.88, 11.09], [3.15, 6.3, 11.09], [-0.01, 6.3, 13.37], [1.57, 7.88, 13.32], [1.58, 7.87, 15.56], [-0.01, 6.3, 15.61], [-0.04, 6.31, 17.79], [1.58, 7.87, 17.74], [-4.72, 4.73, 6.78], [-6.3, 6.3, 6.56], [0.0, 9.45, 8.92], [-4.72, 4.73, 8.84], [1.58, 11.03, 11.09], [3.15, 9.45, 11.09], [-0.01, 9.44, 13.35], [1.58, 11.02, 13.32], [1.59, 11.03, 15.56], [0.0, 9.45, 15.58], [0.0, 9.45, 17.77], [-4.72, 4.73, 17.74], [-1.57, 11.03, 6.78], [3.15, 6.3, 6.56], [-3.15, 9.45, 8.92], [-1.57, 11.03, 8.84], [4.73, 4.73, 11.09], [0.0, 9.45, 11.09], [-3.14, 9.44, 13.37], [4.73, 4.73, 13.32], [-1.58, 11.04, 15.56], [-3.15, 9.46, 15.61], [3.16, 3.19, 17.79], [4.72, 4.73, 17.74], [-1.57, 1.58, 6.78], [-3.15, 3.15, 6.56], [3.15, 6.3, 8.92], [-1.57, 1.58, 8.84], [4.73, 7.88, 11.09], [6.3, 6.3, 11.09], [3.16, 6.31, 13.37], [4.73, 7.88, 13.33], [-1.56, 1.56, 15.57], [3.15, 6.3, 15.6], [3.15, 6.3, 17.76], [4.73, 7.86, 17.84], [-0.0, 9.45, 29.43], [1.26, 6.93, 29.39], [1.89, 8.82, 27.59], [-0.63, 7.56, 27.59], [-0.0, 9.45, 25.69], [1.26, 6.93, 25.71], [1.86, 8.82, 23.8], [-0.63, 7.59, 23.8], [-0.0, 9.45, 21.76], [1.28, 6.88, 22.12], [1.09, 7.77, 19.75], [-1.68, 8.36, 19.75], [3.78, 8.19, 29.43], [5.04, 5.67, 29.39], [-0.63, 1.26, 27.59], [3.15, 6.3, 27.59], [3.78, 8.19, 25.69], [5.04, 5.67, 25.71], [-0.64, 1.34, 23.8], [3.15, 6.3, 23.82], [3.69, 8.39, 21.84], [5.02, 5.72, 22.12], [-0.94, 1.39, 19.87], [3.15, 6.3, 20.39], [-1.26, 5.67, 29.43], [0.0, 3.15, 29.39], [0.63, 5.04, 27.59], [-1.89, 3.78, 27.59], [-1.26, 5.67, 25.69], [-0.0, 3.15, 25.71], [0.64, 4.97, 23.8], [-1.82, 3.79, 23.8], [-1.07, 5.75, 21.84], [-0.0, 3.15, 21.78], [0.94, 4.91, 19.87], [-1.76, 4.09, 19.87], [2.52, 4.41, 29.43], [-2.52, 8.19, 29.39], [-1.89, 10.08, 27.59], [1.89, 2.52, 27.59], [2.52, 4.41, 25.69], [-2.52, 8.19, 25.71], [-1.86, 10.08, 23.8], [1.81, 2.51, 23.8], [2.6, 4.21, 21.84], [-2.57, 8.17, 22.12], [-1.1, 11.13, 19.75], [1.76, 2.21, 19.87], [-5.04, 6.93, 29.43], [-3.78, 4.41, 29.39], [-3.15, 6.3, 27.59], [0.63, 11.34, 27.59], [-5.04, 6.93, 25.69], [-3.78, 4.41, 25.71], [-3.15, 6.3, 23.82], [0.63, 11.31, 23.8], [-5.24, 6.85, 21.84], [-3.74, 4.43, 22.12], [-3.15, 6.3, 20.39], [1.68, 10.55, 19.75]], "largest_force_eV_per_A": 0.045}, "notes_on_the_results": {"known_limit": "Where a line on other endings gives only their values, their warnings weren't printed. Such an ending may have a field, charge in its bands, next to no gap or rearranged atoms, as about half of those in a test of junctions did. ", "warnings": ["The interface has rearranged, moving an atom of Rh in ScRh₃ by 1.3 Å. The work includes that, and another search could end elsewhere."]}, "run_times": ["structure search with the learned potential PET-MAD and D3 (156 atoms): 196 s on 16 vCPUs (AMD EPYC).", "r²SCAN+rVV10 relaxation of a slab in our DFT code, 6 runs (60 to 156 atoms): 36 to 926 s each on 16 vCPUs (AMD EPYC).", "r²SCAN+rVV10 single point of a slab in our DFT code, 5 runs (60 to 156 atoms): 50 to 418 s each on 16 vCPUs (AMD EPYC)."]}